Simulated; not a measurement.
{"formula": "Si", "space_group": "Fd-3m", "property": "a dopant's or impurity's charge states, levels and formation energy", "of": {"defect": "interstitial Fe"}, "series": ["Guests between the atoms in Si (Fd-3m)", "Fe between the atoms in different crystals"], "results": {"r²SCAN": {"method": {"name": "r²SCAN supercell at one k-point, searched from several starting structures in PBEsol, corrected for its size, and set against HSE06's band edges, with the energies of the states that are stable or nearly so from a larger supercell of 128 atoms at four k-points", "program": "VASP 6.6.1 for the supercells and the alignment of the band edges, and our DFT code for the host's permittivities, gap in HSE06 and competing phases, with our own scripts for the search, the relaxations and the size correction", "known_error": "As it's run here, against 10 measured levels of interstitials (all in Si or Ge), this method was 0.08 eV off on average, or 7% of the gap (18% at worst), where guessing mid-gap is 27% off. Any that it didn't find in the gap (2) count as at its edge. That passed our mark. The tests of the method as it's run here weren't blind: the calculation, and our rules for which values count, were refined after results on those cases had been seen, though nothing was fitted to them. Formation energies were checked only for 8 interstitial 3d metals in Si, and were 0.43 eV (16%) from measured ones on average, and mostly too low.", "formation_energies": "They are VASP's, all lowered by 0.01 eV, which is our DFT code's difference from it on single points at a charge of 0, each with its own elements. That is because VASP's PAW files here are lighter."}, "values": {"host_band_gap_in_HSE06_eV": 1.14, "stable_charges": [1, 0], "further_charges_may_be_stable": true, "transition_levels": [{"charges": "+1/0", "above_valence_band_eV": 0.41, "below_conduction_band_eV": 0.73}], "formation_energy_with_fermi_level_at_valence_band_top_eV": {"+1": 1.96, "0": 2.37, "-1": 3.95}, "formation_energy_with_fermi_level_in_mid_gap_eV": 2.37, "growth_for_these_energies": {"favours_the_defect": "most", "chemical_potentials_from_elements_at_0_K_eV": {"Fe": -0.84}, "in_equilibrium_with": ["solid FeSi₂ from the Materials Project"]}, "unpaired_electrons": {"+1": 3, "0": 2}, "capture_of_a_carrier": {"check_of_the_relaxation_energy": {"method": "r²SCAN in VASP, on its own structures, corrected for each cell's size", "in_the_first_supercell_at_one_k_point_eV": 0.09, "in_128_atoms_with_four_k_points_eV": 0.08}, "charge_before": 1, "captures": "electron", "zero_phonon_line_eV": 0.73, "relaxation_energy_eV": 0.09, "mean_phonon_energy_meV": 37, "huang_rhys_factor": 2.6, "classical_barrier_to_nonradiative_capture_eV": 1.07, "emission_peak_if_radiative_eV": 0.63, "emission_width_at_300_K_eV": 0.18}}, "bader_charges": {"method": "Bader's partition of r²SCAN's density in our DFT code, on VASP's structures and spins, in units of e. They are usually much smaller than formal charges.", "doubt": "For this defect, or for many in silicon, our DFT code warned of the partition, or left some electrons in basins without a nucleus. So all these charges may be far off.", "by_the_cell's_charge": {"+1": {"guest": 0.39, "nearest_neighbours": [{"element": "Si", "count": 10, "mean_charge": -0.12, "in_the_perfect_crystal": 0.0}]}, "0": {"guest": 0.22, "nearest_neighbours": [{"element": "Si", "count": 10, "mean_charge": -0.08, "in_the_perfect_crystal": 0.0}]}}}, "second_code": {"method": "Our DFT code repeated the stable states in r²SCAN as single points on VASP's structures and spins, with its own PAW files and its own energies of the elements. It then searched each for a lower electronic state, with the spin free and the atoms held. The structures, the band edges, any change in a larger supercell and any hydrogen-like estimate are taken from the first calculation, so those aren't checked.", "levels_above_valence_band": {"(+1/0)": {"VASP_eV": 0.41, "dft_eV": 0.41, "difference_as_percent_of_the_gap": -0.2}}, "formation_energy_from_the_elements_in_mid_gap": {"VASP_eV": 1.53, "dft_eV": 1.52, "difference_as_percent": -0.5}, "search_by_charge": {"+1": "It found no state more than 0.05 eV lower.", "0": "It found no state more than 0.05 eV lower."}}}, "HSE06": {"method": {"name": "HSE06 supercell at one k-point, with the atoms relaxed from where r²SCAN left them after a search in PBEsol, and corrected for its size, with r²SCAN's changes of energy in a larger supercell of 128 atoms at four k-points", "program": "Our DFT code, after the semilocal runs in VASP 6.6.1, with our own scripts for the search, the relaxations and the size correction", "known_error": "As it's run here, against 9 measured levels of interstitials (all in Si or Ge), this method was 0.13 eV off on average, or 12% of the gap (28% at worst), where guessing mid-gap is 26% off. Any that it didn't find in the gap (2) count as at its edge. That missed our pass mark, since it lacked over a fifth of the levels. It gave no value for 1 more. The tests of the method as it's run here weren't blind: the calculation, and our rules for which values count, were refined after results on those cases had been seen, though nothing was fitted to them."}, "values": {"host_band_gap_eV": 1.14, "stable_charges": [1, 0], "transition_levels": [{"charges": "+1/0", "above_valence_band_eV": 0.7, "below_conduction_band_eV": 0.44}], "capture_of_a_carrier": {"charge_before": 0, "captures": "hole", "zero_phonon_line_eV": 0.7, "relaxation_energy_eV": 0.11, "mean_phonon_energy_meV": 40, "huang_rhys_factor": 2.6, "classical_barrier_to_nonradiative_capture_eV": 0.84, "emission_peak_if_radiative_eV": 0.6, "emission_width_at_300_K_eV": 0.19}}}, "DD-RSH-CAM": {"method": {"name": "DD-RSH-CAM supercell at one k-point, with the atoms relaxed from where r²SCAN left them after a search in PBEsol, and corrected for its size, with r²SCAN's changes of energy in a larger supercell of 128 atoms at four k-points", "program": "Our DFT code, after the semilocal runs in VASP 6.6.1, with our own scripts for the search, the relaxations and the size correction", "known_error": "As it's run here, against 9 measured levels of interstitials (all in Si or Ge), this method was 0.23 eV off on average, or 20% of the gap (54% at worst), and mostly too high, where guessing mid-gap is 26% off. Any that it didn't find in the gap (2) count as at its edge. That missed our pass mark, since it lacked over a fifth of the levels. It gave no value for 1 more. The tests of the method as it's run here weren't blind: the calculation, and our rules for which values count, were refined after results on those cases had been seen, though nothing was fitted to them."}, "values": {"host_band_gap_eV": 1.09, "stable_charges": [2, 1, 0], "transition_levels": [{"charges": "+2/+1", "above_valence_band_eV": 0.22, "below_conduction_band_eV": 0.87}, {"charges": "+1/0", "above_valence_band_eV": 0.99, "below_conduction_band_eV": 0.09, "doubt": "One of its states may have a widely spread carrier, so it is less sure"}], "capture_of_a_carrier": {"charge_before": 2, "captures": "electron", "zero_phonon_line_eV": 0.87, "relaxation_energy_eV": 0.06, "mean_phonon_energy_meV": null, "huang_rhys_factor": null, "classical_barrier_to_nonradiative_capture_eV": null, "emission_peak_if_radiative_eV": 0.81, "emission_width_at_300_K_eV": 0.13}}}}, "formation_energy_from_the_elements_in_mid_gap": {"about": "The guest comes from its element at 0 K, and any atom that it replaces returns to its own, so no compound limits their chemical potentials. The Fermi level is in the middle of HSE06's gap, and each method has its own lowest charge there. The elements have r²SCAN's structures and magnetic orders in each method, but for weak moments and moves worth under 0.05 eV, and any change that r²SCAN found in a larger supercell is added in each. Unless it's noted otherwise, the r²SCAN and rev-vdW-DF2 values are VASP's, shifted by our DFT code's difference from it on single points in r²SCAN. The HSE06 value comes from the same code and supercells as its levels, with no dispersion forces. The rev-vdW-DF2 value comes from single points in VASP on r²SCAN's structures and spins, at each charge within 0.5 eV of the lowest in r²SCAN. HSE06's and rev-vdW-DF2's formation energies haven't been checked against measurements. The charge in mid-gap is 0 in r²SCAN, +1 in HSE06, 0 in rev-vdW-DF2. HSE06's value rests on elemental Fe, and a hybrid is poorly suited to a magnetic metal.", "r²SCAN": {"program": "VASP, shifted towards our DFT code", "charge": 0, "energy_eV": 1.52}, "HSE06": {"program": "our DFT code", "charge": 1, "energy_eV": 1.46, "by_charge_with_fermi_level_at_valence_band_top_eV": {"+1": 0.89, "0": 1.59}}, "rev-vdW-DF2": {"program": "VASP, shifted towards our DFT code", "charge": 0, "energy_eV": 1.46}, "agreement": {"on_the_sign": "they agree", "spread_eV": 0.06, "spread_as_percent_of_the_mean_size": 4}}, "explaining_quantities": {"about": "These are for the first supercell, and the charges that came out stable, except those whose energy is only an estimate. Each functional relaxes from the last one's structure, and stops once it's predicted to gain under 8 meV more (16 in r²SCAN, after its first step), so distances may be a few hundredths of an Å off its own minimum, or still the last one's. One k-point can split bonds that should be equal, by as much as 6% for a soft centre in a narrow gap, and so a splitting of that size doesn't show a real distortion. A guest's move off its site may be false too. Orbitals are Kohn–Sham ones at the supercell's one k-point, which misses the band edges, and count from that functional's own valence-band top with no correction for the cell's charge, so they aren't transition levels. The nearest atoms needn't all be bonded.", "host_band_edges_on_r²SCAN's_structure_with_the_mean_potentials_aligned": {"r²SCAN": {"valence_band_top_eV": 0.0, "conduction_band_bottom_eV": 0.79}, "HSE06": {"valence_band_top_eV": -0.26, "conduction_band_bottom_eV": 0.88}}, "host_static_permittivity_in_r²SCAN_principal_values": [11.7, 11.7, 11.7], "r²SCAN": {"moments_and_shares": "within VASP's atomic spheres", "by_charge": {"+1": {"nearest_atoms_Å": {"Si": [2.39, 2.4, 2.42, 2.42, 2.65, 2.75, 2.75, 2.75, 2.75, 2.81]}, "largest_move_of_a_host_atom_Å": 0.1, "the_cell's_moment_μB": 3, "moment_on_the_guest_μB": 2.5, "highest_filled_orbital": {"eV": -0.16, "percent_on_the_guest": 6}, "lowest_empty_orbital": {"eV": 0.48, "percent_on_the_guest": 68}}, "0": {"no_atom_moved_in_this_functional": true, "nearest_atoms_Å": {"Si": [2.37, 2.38, 2.41, 2.42, 2.7, 2.7, 2.71, 2.72, 2.72, 2.75]}, "largest_move_of_a_host_atom_Å": 0.05, "the_cell's_moment_μB": 2, "moment_on_the_guest_μB": 2.0, "highest_filled_orbital": {"eV": 0.19, "percent_on_the_guest": 62}, "lowest_empty_orbital": {"eV": 1.12, "percent_on_the_guest": 22}}}}, "HSE06": {"moments_and_shares": "Hirshfeld's and Voronoi's, in our DFT code", "by_charge": {"+1": {"nearest_atoms_Å": {"Si": [2.41, 2.42, 2.44, 2.44, 2.65, 2.75, 2.75, 2.75, 2.75, 2.81]}, "largest_move_of_a_host_atom_Å": 0.11, "the_cell's_moment_μB": 3, "moment_on_the_guest_μB": 2.65, "highest_filled_orbital": {"eV": -0.25, "percent_on_the_guest": 2}, "lowest_empty_orbital": {"eV": 1.36, "percent_on_the_guest": 23}}, "0": {"nearest_atoms_Å": {"Si": [2.36, 2.38, 2.41, 2.42, 2.71, 2.72, 2.73, 2.73, 2.74, 2.77]}, "largest_move_of_a_host_atom_Å": 0.04, "the_cell's_moment_μB": 2, "moment_on_the_guest_μB": 2.15, "highest_filled_orbital": {"eV": 0.21, "percent_on_the_guest": 38}, "lowest_empty_orbital": {"eV": 1.53, "percent_on_the_guest": 4}}}}, "DD-RSH-CAM": {"moments_and_shares": "Hirshfeld's and Voronoi's, in our DFT code", "by_charge": {"+2": {"nearest_atoms_Å": {"Si": [2.46, 2.46, 2.47, 2.48, 2.72, 2.74, 2.74, 2.79, 2.79, 2.81]}, "largest_move_of_a_host_atom_Å": 0.12, "the_cell's_moment_μB": 4, "moment_on_the_guest_μB": 3.49, "highest_filled_orbital": {"eV": -0.3, "percent_on_the_guest": 0}, "lowest_empty_orbital": {"eV": 1.03, "percent_on_the_guest": 20}}, "+1": {"nearest_atoms_Å": {"Si": [2.42, 2.43, 2.46, 2.46, 2.66, 2.75, 2.75, 2.76, 2.76, 2.81]}, "largest_move_of_a_host_atom_Å": 0.13, "the_cell's_moment_μB": 3, "moment_on_the_guest_μB": 2.98, "highest_filled_orbital": {"eV": -0.2, "percent_on_the_guest": 37}, "lowest_empty_orbital": {"eV": 1.37, "percent_on_the_guest": 6}}, "0": {"nearest_atoms_Å": {"Si": [2.41, 2.42, 2.44, 2.48, 2.7, 2.72, 2.75, 2.76, 2.77, 2.78]}, "largest_move_of_a_host_atom_Å": 0.13, "the_cell's_moment_μB": 2, "moment_on_the_guest_μB": 2.93, "highest_filled_orbital": {"eV": 0.94, "percent_on_the_guest": 8}, "lowest_empty_orbital": {"eV": 1.42, "percent_on_the_guest": 5}}}}}, "structure": {"host": {"relaxed_in": "r²SCAN", "relaxed_by": "our DFT code", "origin_choice": 2, "cell": {"a": 5.444}, "sites": [["Si", "8a", 0.125, 0.125, 0.125]], "starting_structure": "a measured one from the Crystallography Open Database"}, "defect_in_r²SCAN": {"supercell_vectors_Å": [[8.167, -8.167, 0.0], [8.167, 0.0, 8.167], [0.0, -8.167, 8.167]], "the_16_nearest_atoms_from_the_guest_by_charge_Å": {"+1": [["Si", 1.36, 1.36, -1.42], ["Si", -1.37, -1.37, -1.42], ["Si", 1.42, -1.43, 1.34], ["Si", -1.43, 1.42, 1.34], ["Si", 0.0, 0.0, 2.65], ["Si", -0.02, 2.74, -0.04], ["Si", 2.75, -0.02, -0.04], ["Si", -2.75, 0.02, -0.04], ["Si", 0.02, -2.75, -0.04], ["Si", 0.0, 0.0, -2.81], ["Si", 1.36, 1.36, 4.02], ["Si", -1.37, -1.37, 4.02], ["Si", 1.37, 4.08, 1.32], ["Si", 4.09, 1.37, 1.32], ["Si", -1.37, -4.09, 1.32], ["Si", -4.09, -1.37, 1.32]], "0": [["Si", 1.38, 1.36, -1.35], ["Si", -1.38, -1.39, -1.35], ["Si", -1.38, 1.37, 1.42], ["Si", 1.38, -1.39, 1.42], ["Si", 0.0, -0.01, -2.7], ["Si", 0.0, 2.7, 0.02], ["Si", -2.71, 0.0, 0.01], ["Si", 2.72, -0.02, 0.02], ["Si", 0.01, -2.72, 0.02], ["Si", 0.0, -0.01, 2.75], ["Si", -1.36, 1.35, -4.05], ["Si", -1.36, 4.06, -1.33], ["Si", 1.36, -1.37, -4.05], ["Si", -4.07, 1.36, -1.34], ["Si", 1.36, 4.06, 1.39], ["Si", 4.07, -1.38, -1.34]]}}}, "notes": {"on all the methods": ["Charges from +4 to −2 were calculated, in a supercell of 54 atoms whose images lie 11.5 Å apart. There, at one mean-value k-point, away from Γ, VASP relaxed 66 defect structures with PBEsol, and then, with r²SCAN, the best at each charge that the defect held. A relaxation stops, often at its first step in the second functional, once it is predicted to gain under 4 meV more in the first or 8 meV in the second (16 after its first step), and that gain is counted. One that runs out of steps may have up to 50 meV left. The size correction (after Kumagai and Oba) uses a static permittivity of 11.7. Of the structures in PBEsol, 40 began from random places, at charges of +2, +1, 0 and −1. Where PBEsol left other forms near the best there, the lowest few were relaxed in r²SCAN too. That stage found no clearly lower state that is counted.", "Only its likeliest places and some random ones were calculated, so a lower one may have been missed.", "A guest that takes a host atom's site, and leaves that atom between the others, can count as this defect too, but the search often misses such forms. The values aren't compared with those of the two as separate defects, which may cost less.", "Only the nearest neighbours are listed, so longer bonds may be left out.", "Every value leaves out spin–orbit coupling, which in r²SCAN narrows the host's gap by 0.02 eV (2%).", "The host was relaxed with its symmetry kept. On a coarser k-mesh that both codes took, VASP's gap with the supercell's PAW files differs from our DFT code's in HSE06 by +0.010 eV (+0.9%), and in DD-RSH-CAM by +0.034 eV (+3.1%).", "DD-RSH-CAM's share of exact exchange comes from the electronic permittivity in r²SCAN, and wasn't made self-consistent. Fitted to the screening in the random-phase approximation on r²SCAN's bands, its inverse range is 1.23 Å⁻¹.", "The search can still miss a lower structure. In 91 settled defects of a random sample, twelve further random starting structures at each charge that they held lowered the least energy at some Fermi level by over 0.1 eV in 11, in r²SCAN's first supercell. The median of those falls was 0.4 eV (17% of the gap), and the largest 1.9 eV. Counting unstable charges too, 27 of 424 states fell by over 0.1 eV. This record's values include no such further random structures.", "To scale any error here, 0.1 eV is 8.8% of this crystal's gap in HSE06. The tests and other runs of ours that the methods' notes cite mostly used earlier builds of the programs."], "on r²SCAN": ["Aligned by the mean electrostatic potential, HSE06's valence-band top lies 0.26 eV below r²SCAN's, and its conduction-band bottom 0.09 eV above r²SCAN's, whose gap is 0.79 eV with the supercell's settings. Unless it is said below, a deep level stays put while those edges move, so its depth changes by that edge's shift.", "With r²SCAN, VASP also relaxed the states that are stable or nearly so in a larger supercell, of 128 atoms whose images lie 15.4 Å apart, and corrected them likewise. That changed their energies by +0.06 eV at +1 and +0.01 eV at 0. In that cell they and the perfect crystal were last relaxed with four k-points in place of one, which by itself changed their energies by up to 0.04 eV. One more state was run in that cell, but at a charge of +2, a carrier that was held in the first cell didn't stay localised there by our test, which can be too strict, so its energy is less sure. The results include those changes, while the structures and the relaxation that follows a capture are the first cell's. Any other charge takes the change of the nearest one that was repeated. Counting from the valence-band top, the first cell alone gave (+1/0) at 0.46 eV.", "No negative state was found to be stable in the gap (though the crossing (0/−1) lies only 0.44 eV inside the conduction band).", "At a charge of +1, with three unpaired electrons and 90% of the atoms' spin on one Fe, it has 10 Si at 2.39 to 2.81 Å. At a charge of 0, with two unpaired electrons and 90% of the atoms' spin on one Fe, it has 10 Si at 2.37 to 2.75 Å.", "From its element at 0 K, whatever else that would form, it costs 0.84 eV less.", "At a charge of +1 the defect can capture an electron from the conduction-band bottom, which frees 0.73 eV. The atoms then move, by 1.1 amu^½ Å in mass-weighted distance, and give 0.09 eV to phonons, so the emission peaks at 0.63 eV. By the forces that set off that motion, the phonons' mean energy is 37 meV, and so the Huang–Rhys factor is 2.6. That makes the band 0.14 eV wide at half its height in the cold, and 0.18 eV at 300 K. The two states' parabolas cross 1.1 eV up, which is the classical barrier to capture without light. Any error in HSE06's gap passes into these energies. Stiff modes rule the phonons' mean energy, so the Huang–Rhys factor is a lower bound. This isn't the light of a transition within Fe's own d or f shells, which wasn't calculated. In our tests of an earlier version of this method in GaN, emission peaks were 0.15 to 0.9 eV too low, or 4 to 26% of its gap.", "Where Fe has a partly filled d or f shell, its levels are less sure, since r²SCAN misplaces such a shell. At a charge of +2 a state with two unpaired electrons lay lowest in PBEsol, but had some of its charge in a band. So the one that was kept, with four unpaired electrons, may be an excited state, and that charge more stable than it seems. At a charge of +3 a state with three unpaired electrons lay lowest in PBEsol, but had some of its charge in a band. So the one that was kept, with five unpaired electrons, may be an excited state, and that charge more stable than it seems.", "With the Fermi level at the valence-band top, the formation energy is 6.05 eV at a charge of −2. By these runs that charge is never stable, and in a larger cell the defect may not keep it.", "No formation energy is given at a charge of +4, +3 or +2, where the spin that lay lowest in PBEsol had some of its charge in a band, so that the one that was kept may be an excited state.", "At a charge of −1, where it isn't stable, the last carriers may be the band's own, which only so small a cell holds near the defect.", "The chemical potentials rest on energies at 0 K in r²SCAN, by our DFT code, of the elements, the host and any competing phases, each relaxed within its symmetry and searched for lower magnetic states in small cells. Those phases were picked from lists of known and predicted crystals by earlier calculations and learned potentials' estimates, so one may have been missed. Unmeasured cells that seem to be only the host with a little of the guest weren't counted."], "on HSE06": ["Our DFT code then relaxed the perfect cell and ten of the defect's structures in HSE06, on the same lattice. The perfect cell's atoms hardly moved. The valence-band top is the perfect cell's highest level, moved by HSE06's step from its k-point to the true top, and the gap of 1.1 eV is HSE06's by our DFT code.", "At each structure's end our DFT code searched for a lower electronic state, with the net spin free. The atoms were held in that search, so it can miss a state that is lower only once they have moved. At a charge of −2 it found a state 0.96 eV lower, with a net moment of 2.0 μB, which isn't counted, since a carrier is in a band or a wide orbital there, which gains too much by exchange with itself in so small a cell.", "With r²SCAN, VASP also relaxed the states that are stable or nearly so in a larger supercell, of 128 atoms whose images lie 15.4 Å apart, and corrected them likewise. That changed their energies by +0.06 eV at +1 and +0.01 eV at 0. In that cell they and the perfect crystal were last relaxed with four k-points in place of one, which by itself changed their energies by up to 0.04 eV. One more state was run in that cell, but at a charge of +2, a carrier that was held in the first cell didn't stay localised there by our test, which can be too strict, so its energy is less sure. HSE06 wasn't run in that cell, and its energies at those charges are given the same changes. Any other charge takes the change of the nearest one that was repeated.", "As the Fermi level rises through the gap, the defect's charge goes from +1 to 0. (+1/0) lies 0.70 eV above the valence-band top and 0.44 eV below the conduction-band bottom. No negative state was found to be stable in the gap.", "Counting from the valence-band top, the study from r²SCAN's energies, in the same gap, has (+1/0) at 0.41 eV.", "At a charge of +1, with three unpaired electrons and 88% of the atoms' spin on one Fe, it has 10 Si at 2.41 to 2.81 Å. At a charge of 0, with two unpaired electrons and 88% of the atoms' spin on one Fe, it has 10 Si at 2.36 to 2.77 Å.", "In HSE06 some of the charge is in a band at a charge of +4, +3 and −1, so those are left out.", "The defect's own relaxation in HSE06 gained 0.03 eV at +2, 0.02 eV at +1, 0.01 eV at 0 and 0.02 eV at −2.", "At a charge of 0 the defect can capture a hole from the valence-band top, which frees 0.70 eV. The atoms then move, by 1.1 amu^½ Å in mass-weighted distance, and give 0.11 eV to phonons, so the emission peaks at 0.60 eV. By the forces that set off that motion, the phonons' mean energy is 40 meV, and so the Huang–Rhys factor is 2.6. That makes the band 0.15 eV wide at half its height in the cold, and 0.19 eV at 300 K. The two states' parabolas cross 0.84 eV up, which is the classical barrier to capture without light. Any error in HSE06's gap passes into these energies. Stiff modes rule the phonons' mean energy, so the Huang–Rhys factor is a lower bound. This isn't the light of a transition within Fe's own d or f shells, which wasn't calculated. This hybrid's light, as it's calculated here, wasn't checked against measurement.", "Where Fe has a partly filled d or f shell, its levels are less sure, since its starting structures and spins come from semilocal functionals, and a hybrid too can misplace such a shell."], "on DD-RSH-CAM": ["Our DFT code then relaxed the perfect cell and ten of the defect's structures in DD-RSH-CAM, on the same lattice. The perfect cell's atoms hardly moved. The valence-band top is the perfect cell's highest level, moved by DD-RSH-CAM's step from its k-point to the true top, and the gap of 1.1 eV is DD-RSH-CAM's by our DFT code. DD-RSH-CAM's share of exact exchange falls from 100% at short range to 8% at long range, which is the inverse of the crystal's electronic permittivity, and is half way between at 0.4 Å.", "A carrier is widely spread in the hybrid. Such an electron's level is less sure, and for interstitial 3d metals in Si has come out too shallow.", "At each structure's end our DFT code searched for a lower electronic state, with the net spin free. The atoms were held in that search, so it can miss a state that is lower only once they have moved. For the states that count it found none more than 0.03 eV lower.", "With r²SCAN, VASP also relaxed the states that are stable or nearly so in a larger supercell, of 128 atoms whose images lie 15.4 Å apart, and corrected them likewise. That changed their energies by +0.06 eV at +1 and +0.01 eV at 0. In that cell they and the perfect crystal were last relaxed with four k-points in place of one, which by itself changed their energies by up to 0.04 eV. One more state was run in that cell, but at a charge of +2, a carrier that was held in the first cell didn't stay localised there by our test, which can be too strict, so its energy is less sure. DD-RSH-CAM wasn't run in that cell, and its energies at those charges are given the same changes. Any other charge takes the change of the nearest one that was repeated.", "As the Fermi level rises through the gap, the defect's charge goes from +2 to +1, then 0. (+2/+1) lies 0.22 eV above the valence-band top and 0.87 eV below the conduction-band bottom. (+1/0) lies 0.99 eV above the valence-band top and 0.09 eV below the conduction-band bottom. No negative state was found to be stable in the gap.", "Counting from the valence-band top, the study from r²SCAN's energies, in HSE06's gap of 1.1 eV, has (+1/0) at 0.41 eV. That puts (+1/0) 0.73 eV below HSE06's conduction-band bottom.", "At a charge of +2, with four unpaired electrons and 87% of the atoms' spin on one Fe, it has 10 Si at 2.46 to 2.81 Å. At a charge of +1, with three unpaired electrons and 94% of the atoms' spin on one Fe, it has 10 Si at 2.42 to 2.81 Å. At a charge of 0, with two unpaired electrons and 76% of the atoms' spin on one Fe, it has 10 Si at 2.41 to 2.78 Å.", "In DD-RSH-CAM some of the charge is in a band at a charge of +4, +3, −1 and −2, so those are left out.", "The defect's own relaxation in DD-RSH-CAM gained 0.12 eV at +2, 0.05 eV at +1 and 0.12 eV at 0. At a charge of 0 a carrier has a wide orbital, which in so small a cell gains up to 0.16 eV too much by exchange with itself, so it may be bound that much less.", "At a charge of +2 the defect can capture an electron from the conduction-band bottom, which frees 0.87 eV. The atoms then move, by 0.9 amu^½ Å in mass-weighted distance, and give 0.06 eV to phonons, so the emission peaks at 0.81 eV. They relax too little within the cell for the phonons' energy to be told from noise, but by a classical estimate the band is 0.13 eV wide at half its height at 300 K. As it came, that energy is 38 meV, for a Huang–Rhys factor of 1.6, which is only for information. The two states' parabolas cross 2.7 eV up, which is the classical barrier to capture without light. Any error in DD-RSH-CAM's gap passes into these energies. This isn't the light of a transition within Fe's own d or f shells, which wasn't calculated. With so little relaxation the barrier can't be told from noise either. This hybrid's light, as it's calculated here, wasn't checked against measurement. In r²SCAN a carrier at a charge of +2 didn't stay localised in the larger supercell. The hybrid wasn't run there, so the first cell's small size may be what holds its own, and this capture's numbers are less sure. This capture's relaxation rests on one k-point in the first supercell, and has no usable check on more. ", "Where Fe has a partly filled d or f shell, its levels are less sure, since its starting structures and spins come from semilocal functionals, and a hybrid too can misplace such a shell. That near the valence-band top, and at so high a charge, (+2/+1) may not lie in the gap at all, given the error of the correction for the cell's size."]}, "run_times": ["HSE06 single point, with a search for lower states, in our DFT code, 2 runs (54 to 55 atoms): 12 to 26 s each on one H100.", "HSE06 relaxation, with a search for lower states, in our DFT code, 3 runs (54 to 55 atoms): 15 to 47 s each on one H200.", "HSE06 band edges of the host in our DFT code (2 atoms): 5 s on 16 vCPUs (AMD EPYC).", "HSE06 relaxation, with a search for lower states, in our DFT code, 8 runs (55 atoms): 20 to 39 s each on one H100.", "DD-RSH-CAM single point, with a search for lower states, in our DFT code (54 atoms): 20 s on one H100.", "DD-RSH-CAM relaxation, with a search for lower states, in our DFT code, 8 runs (54 to 55 atoms): 17 to 107 s each on one H200.", "DD-RSH-CAM band edges of the host in our DFT code (2 atoms): 6 s on 16 vCPUs (AMD EPYC).", "DD-RSH-CAM relaxation, with a search for lower states, in our DFT code, 3 runs (55 atoms): 52 to 71 s each on one H100.", "DD-RSH-CAM single point, with a search for lower states, in our DFT code (55 atoms): 61 s on one H200.", "HSE06 single point of a reference in our DFT code (1 atoms): 43 s on 8 vCPUs (AMD EPYC).", "r²SCAN single point, with a search for lower states, in our DFT code, 3 runs (54 to 55 atoms): 51 to 99 s each on 8 vCPUs (AMD EPYC).", "r²SCAN single point of a reference in our DFT code (1 atoms): 4 s on 8 vCPUs (AMD EPYC)."]}